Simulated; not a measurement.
{"material": "amorphous SiO₂/largely crystalline HfO₂ with an oxide layer of 50% Li and 50% Sc", "family": "dipole layers between amorphous silica and largely crystalline hafnia", "design": {"dopant": "Sc", "codopant": "Li", "share": 50}, "added_cations_1e14_per_cm2": {"Li": 3.63, "Sc": 3.63}, "method": "Learned potentials made this structure. NEP89 quenched the two films, and PET-MAD relaxed them, and then, with every mass set to 25 u, melted the middle of the stack at 5000 K, held it at 3200 K for 4.5 ps, cooled it to 1400 K in 9 ps and then to 100 K, and relaxed it. r²SCAN at 500 eV (PAW, Γ point, dipole correction) then relaxed it for up to 12 steps, towards 0.12 eV/Å. Atoms tagged 0 stayed where the potentials put them, and those tagged 2 moved as one body. The undoped stacks' and crystalline oxides' values were calculated beforehand in the DFT code, with the same PAW files. A threshold shift is the vacuum step of a blank, which is the same stack with a layer of HfO₂, less this stack's.", "check_against_measurements": "This method missed its check: for six elements, differences between mean shifts were 0.32 V off, where 0.25 was allowed and predicting no change gives 0.44. That supports a large change's direction, and not its size. The other quantities are unchecked. No measured shift was compared for Li. Measured with Sc alone, in other stacks: −0.05 V for a whole film of its oxide, with fixed charge taken out (Adachi et al., ECS Transactions 11(4), 157, 2007).", "limits": "There is no silicon channel, gate metal or fixed charge, and the layer was put at the interface by hand. The potentials have no explicit long-range electrostatics. PET-MAD's energies favour large dipoles more than r²SCAN's do, so it probably exaggerates differences between layers. The slab's free faces can set its gap. The melt's height is fixed by an assumed volume for each oxide, which the added thickness mostly repeats.", "note": "This is one small glass. Its step scatters from glass to glass by 0.6 to 1.2 V, depending on the layer, so only the mean of many is a prediction. A state's shares are as the DFT code divides it among the atoms, and another division would give other shares.", "zero_of_the_shifts": "The blank only adds HfO₂ to HfO₂, which should shift nothing, yet its vacuum step lies 0.26 ± 0.05 V from that of the stack with no layer, for an unknown cause. So the zero of these shifts is unsure by about that much, and those from the blank were mostly more negative than the measured ones.", "threshold_shift_of_all_cells_V": {"mean": -0.654, "standard_error": 0.082, "cells": 128, "mean_from_the_stack_with_no_layer": -0.389}, "r2SCAN": {"vacuum_step_hafnia_less_silica_eV": -0.611, "slab_gap_eV": 4.166, "highest_filled_state_shares": {"Si": 0.01, "O": 0.94, "Hf": 0.03, "Li": 0.01, "Sc": 0.01}, "lowest_empty_state_shares": {"Si": 0.0, "O": 0.38, "Hf": 0.42, "Li": 0.0, "Sc": 0.2}, "threshold_shift_V": -0.917, "largest_force_left_eV_per_angstrom": 0.092, "dopants": {"Li": {"effective_coordination_number": 3.43, "oxygen_bond_angstrom": 1.976, "share_of_its_oxygens_on_Si": 0.69, "share_of_its_oxygens_on_Hf": 0.38}, "Sc": {"effective_coordination_number": 5.37, "oxygen_bond_angstrom": 2.096, "share_of_its_oxygens_on_Si": 0.28, "share_of_its_oxygens_on_Hf": 0.72}}, "Si_O_Si_bridges": 42, "oxygens_on_one_Si": 12, "O_O_bonds": 0}, "structure_from_the_learned_potentials": {"cell_angstrom": [10.5, 10.5, 28.0], "elements": "Si O O O O O O O O O Si O Si O O Si Si Si O O O O Si O O O O O Si O O Si O O O Si Si O O O O O O O O Si O Si O O Si Si Si O Si Si Si Si O O Si O O Si O O O Si O O Si O O O Hf Hf Hf O O Hf Hf O O O O Hf O O O Hf O O Hf O O O Hf O O Hf Hf Hf O Hf O O O O Hf O Hf O O O Hf Hf O O O O Hf O Hf O Hf O O O O Hf O O O O O O O Hf O O O O Hf Hf Li O Li Li O Sc O Sc O Sc O O Li Sc O O", "tags": "1011111110001011000010010010010011111100010010001011111110001100110001112112111111112222111212121212212112212222211121222121221212221121112112221111111111111111", "positions_angstrom": [[4.328, 5.548, 15.618], [1.604, 3.578, 8.599], [9.138, 1.547, 9.61], [8.099, 3.964, 11.367], [7.043, 2.753, 14.209], [8.04, 9.717, 9.812], [7.014, 0.885, 11.748], [3.069, 5.898, 14.641], [5.509, 9.523, 10.588], [5.848, 6.997, 8.962], [1.526, 3.075, 7.066], [8.261, 9.441, 5.335], [5.549, 3.294, 14.056], [1.726, 1.472, 7.0], [7.205, 6.172, 12.419], [6.808, 7.642, 13.074], [8.939, 3.014, 5.981], [4.393, 4.19, 7.008], [9.164, 0.213, 7.458], [5.529, 4.785, 5.949], [3.015, 9.599, 10.126], [5.599, 0.946, 6.163], [9.341, 0.075, 5.84], [5.184, 7.624, 13.031], [7.541, 5.536, 7.519], [2.897, 3.779, 6.402], [4.789, 6.973, 16.215], [0.413, 10.182, 5.578], [8.28, 0.438, 8.778], [7.4, 7.916, 14.514], [4.138, 5.215, 8.241], [7.196, 8.347, 5.967], [1.256, 5.183, 10.49], [7.463, 8.745, 12.088], [0.553, 10.351, 10.145], [10.309, 1.19, 10.694], [1.547, 9.293, 9.463], [2.061, 6.757, 12.386], [1.435, 9.415, 7.818], [3.192, 10.084, 5.93], [8.231, 4.339, 5.278], [5.112, 3.166, 12.486], [5.116, 2.912, 7.704], [6.744, 0.899, 8.493], [8.096, 6.346, 9.862], [7.1, 5.345, 5.959], [7.702, 2.66, 7.004], [7.386, 6.855, 8.463], [3.623, 6.592, 10.395], [7.171, 6.848, 5.279], [1.687, 3.648, 10.2], [4.831, 5.901, 9.528], [3.99, 2.257, 11.669], [5.356, 4.87, 14.497], [4.404, 10.367, 9.753], [7.408, 5.354, 11.018], [7.044, 9.926, 11.11], [1.708, 10.411, 6.562], [7.702, 8.119, 7.496], [9.097, 1.572, 5.189], [1.648, 6.118, 13.847], [5.796, 5.075, 10.55], [4.488, 10.1, 8.159], [6.295, 1.896, 7.302], [9.73, 1.058, 12.171], [3.386, 1.302, 12.813], [5.653, 8.899, 5.985], [4.717, 10.113, 6.55], [10.487, 3.394, 6.492], [0.776, 2.478, 10.77], [2.004, 6.567, 10.783], [1.276, 7.764, 9.963], [4.694, 5.951, 22.811], [9.444, 2.354, 14.588], [0.424, 3.485, 15.277], [6.132, 9.454, 21.284], [3.188, 0.967, 14.842], [2.855, 9.48, 14.761], [6.394, 6.328, 19.081], [7.306, 0.515, 18.561], [2.198, 7.84, 18.756], [8.671, 0.342, 16.81], [3.57, 2.7, 18.749], [6.989, 8.229, 17.216], [2.252, 5.953, 22.76], [0.882, 2.454, 21.279], [9.944, 9.453, 22.81], [5.018, 0.704, 20.993], [1.098, 5.912, 19.131], [5.223, 7.693, 18.106], [9.493, 7.684, 17.081], [10.266, 7.704, 20.996], [5.045, 2.586, 17.305], [5.019, 7.702, 20.997], [6.798, 3.755, 16.986], [10.268, 4.204, 20.995], [1.146, 8.874, 15.628], [2.252, 2.454, 22.752], [9.441, 4.259, 16.55], [8.798, 4.202, 22.388], [6.135, 2.453, 21.289], [7.854, 3.964, 18.638], [9.944, 5.953, 22.81], [8.149, 7.724, 18.754], [1.504, 7.359, 16.996], [5.018, 4.202, 20.996], [2.293, 0.701, 20.797], [0.912, 4.678, 13.8], [0.883, 5.954, 21.284], [2.252, 9.457, 22.757], [3.546, 4.201, 22.385], [7.503, 2.456, 22.766], [7.546, 4.199, 20.804], [6.372, 1.135, 16.876], [2.711, 4.534, 18.535], [10.432, 5.888, 17.372], [7.545, 0.708, 20.804], [3.69, 1.036, 16.869], [7.545, 7.703, 20.803], [4.693, 9.452, 22.808], [3.546, 0.701, 22.382], [8.759, 2.215, 18.444], [6.132, 5.952, 21.286], [4.096, 4.472, 16.835], [3.547, 7.702, 22.386], [7.502, 9.456, 22.757], [6.181, 9.393, 19.206], [2.296, 4.205, 20.798], [1.131, 9.536, 19.251], [8.797, 7.702, 22.387], [9.946, 2.452, 22.808], [10.266, 0.702, 20.992], [0.721, 7.162, 14.585], [4.634, 2.454, 15.078], [4.693, 2.45, 22.811], [1.03, 1.928, 18.971], [1.45, 4.442, 16.956], [2.57, 0.692, 18.54], [7.503, 5.954, 22.759], [10.058, 9.624, 14.84], [8.95, 5.751, 18.762], [2.295, 7.703, 20.802], [0.883, 9.453, 21.283], [8.798, 0.703, 22.387], [4.296, 8.112, 14.632], [4.4, 1.373, 10.338], [10.33, 0.773, 13.959], [4.286, 8.283, 11.56], [3.113, 3.45, 10.954], [8.433, 8.924, 15.799], [8.84, 9.633, 19.044], [10.201, 0.469, 18.274], [3.675, 9.087, 18.357], [8.043, 2.277, 16.046], [1.53, 1.888, 14.96], [3.661, 6.334, 18.718], [5.115, 5.709, 12.663], [8.164, 2.317, 12.506], [6.269, 2.437, 19.152], [1.28, 10.455, 17.033]]}, "structure_after_r2SCAN": {"cell_angstrom": [10.5, 10.5, 28.0], "elements": "Si O O O O O O O O O Si O Si O O Si Si Si O O O O Si O O O O O Si O O Si O O O Si Si O O O O O O O O Si O Si O O Si Si Si O Si Si Si Si O O Si O O Si O O O Si O O Si O O O Hf Hf Hf O O Hf Hf O O O O Hf O O O Hf O O Hf O O O Hf O O Hf Hf Hf O Hf O O O O Hf O Hf O O O Hf Hf O O O O Hf O Hf O Hf O O O O Hf O O O O O O O Hf O O O O Hf Hf Li O Li Li O Sc O Sc O Sc O O Li Sc O O", "tags": "1011111110001011000010010010010011111100010010001011111110001100110001112112111111112222111212121212212112212222211121222121221212221121112112221111111111111111", "positions_angstrom": [[4.131, 5.538, 15.474], [1.604, 3.578, 8.599], [9.118, 1.579, 9.57], [8.065, 3.932, 11.312], [6.886, 2.772, 14.124], [8.048, 9.723, 9.82], [6.958, 0.855, 11.758], [2.865, 5.875, 14.515], [5.492, 9.537, 10.564], [5.848, 6.997, 8.962], [1.526, 3.075, 7.066], [8.261, 9.441, 5.335], [5.394, 3.294, 13.955], [1.726, 1.472, 7.0], [7.154, 6.122, 12.384], [6.7, 7.583, 12.992], [8.939, 3.014, 5.981], [4.393, 4.19, 7.008], [9.164, 0.213, 7.458], [5.529, 4.785, 5.949], [3.01, 9.591, 10.121], [5.599, 0.946, 6.163], [9.341, 0.075, 5.84], [5.08, 7.572, 12.866], [7.541, 5.536, 7.519], [2.897, 3.779, 6.402], [4.58, 6.975, 16.046], [0.413, 10.182, 5.578], [8.28, 0.438, 8.778], [7.202, 7.812, 14.467], [4.138, 5.215, 8.241], [7.196, 8.347, 5.967], [1.178, 5.224, 10.42], [7.412, 8.702, 12.062], [0.574, 10.427, 10.098], [10.274, 1.224, 10.666], [1.535, 9.326, 9.455], [1.918, 6.804, 12.319], [1.435, 9.415, 7.818], [3.192, 10.084, 5.93], [8.231, 4.339, 5.278], [5.035, 3.161, 12.375], [5.116, 2.912, 7.704], [6.744, 0.899, 8.493], [8.087, 6.333, 9.855], [7.1, 5.345, 5.959], [7.702, 2.66, 7.004], [7.386, 6.855, 8.463], [3.564, 6.598, 10.355], [7.171, 6.848, 5.279], [1.61, 3.686, 10.192], [4.806, 5.918, 9.52], [3.916, 2.265, 11.571], [5.172, 4.87, 14.364], [4.39, 10.378, 9.739], [7.379, 5.325, 10.985], [7.027, 9.908, 11.105], [1.708, 10.411, 6.562], [7.702, 8.119, 7.496], [9.097, 1.572, 5.189], [1.454, 6.056, 13.708], [5.759, 5.069, 10.522], [4.488, 10.1, 8.159], [6.295, 1.896, 7.302], [9.664, 1.011, 12.108], [3.284, 1.276, 12.664], [5.653, 8.899, 5.985], [4.717, 10.113, 6.55], [10.487, 3.394, 6.492], [0.687, 2.544, 10.785], [1.936, 6.595, 10.725], [1.223, 7.802, 9.915], [4.409, 5.913, 22.6], [9.272, 2.295, 14.408], [0.265, 3.443, 15.051], [5.848, 9.416, 21.073], [3.007, 0.912, 14.672], [2.654, 9.424, 14.554], [6.161, 6.285, 18.879], [7.056, 0.474, 18.36], [1.943, 7.801, 18.554], [8.467, 0.318, 16.621], [3.294, 2.662, 18.534], [6.78, 8.222, 17.078], [1.968, 5.915, 22.548], [0.598, 2.416, 21.068], [9.66, 9.415, 22.599], [4.733, 0.666, 20.782], [0.837, 5.868, 18.902], [4.987, 7.68, 17.937], [9.31, 7.684, 16.933], [9.982, 7.666, 20.785], [4.812, 2.552, 17.125], [4.734, 7.664, 20.786], [6.557, 3.742, 16.806], [9.984, 4.166, 20.784], [0.951, 8.803, 15.427], [1.968, 2.416, 22.541], [9.239, 4.221, 16.258], [8.514, 4.164, 22.177], [5.851, 2.415, 21.078], [7.575, 3.953, 18.466], [9.66, 5.915, 22.599], [7.94, 7.665, 18.572], [1.317, 7.295, 16.787], [4.734, 4.164, 20.785], [2.009, 0.663, 20.586], [0.804, 4.582, 13.545], [0.599, 5.916, 21.073], [1.968, 9.419, 22.546], [3.261, 4.163, 22.174], [7.219, 2.418, 22.555], [7.262, 4.161, 20.592], [6.163, 1.118, 16.672], [2.469, 4.508, 18.334], [10.204, 5.841, 17.107], [7.261, 0.671, 20.593], [3.49, 0.97, 16.682], [7.26, 7.665, 20.592], [4.409, 9.414, 22.597], [3.262, 0.664, 22.171], [8.488, 2.212, 18.226], [5.848, 5.914, 21.075], [3.886, 4.463, 16.681], [3.263, 7.664, 22.175], [7.218, 9.419, 22.546], [5.875, 9.402, 19.006], [2.011, 4.167, 20.587], [0.857, 9.486, 19.04], [8.513, 7.665, 22.176], [9.662, 2.414, 22.597], [9.982, 0.665, 20.781], [0.442, 6.997, 14.484], [4.426, 2.445, 14.917], [4.409, 2.413, 22.6], [0.762, 1.865, 18.736], [1.232, 4.384, 16.728], [2.326, 0.642, 18.332], [7.219, 5.916, 22.548], [9.862, 9.535, 14.647], [8.72, 5.682, 18.505], [2.011, 7.665, 20.591], [0.598, 9.415, 21.072], [8.514, 0.665, 22.176], [4.105, 8.067, 14.427], [4.357, 1.405, 10.242], [10.19, 0.705, 13.873], [4.204, 8.314, 11.452], [3.045, 3.482, 10.906], [8.235, 8.911, 15.667], [8.571, 9.592, 18.862], [9.961, 0.407, 18.07], [3.406, 9.052, 18.152], [7.878, 2.285, 15.919], [1.343, 1.817, 14.768], [3.422, 6.311, 18.546], [5.022, 5.66, 12.518], [8.111, 2.307, 12.495], [5.996, 2.394, 18.952], [1.051, 10.387, 16.817]]}, "run_times": ["melt and quench of 2 cells with the learned potential PET-MAD, 64 runs (160 atoms): 2,253 to 5,041 s each on 4 vCPUs (AMD EPYC, Intel Xeon).", "r²SCAN relaxation, 128 runs (160 atoms): 98 to 742 s each on 16 vCPUs (AMD EPYC, Intel Xeon).", "HSE06 single point, 4 runs (160 atoms): 437 to 565 s each on 16 vCPUs (AMD EPYC)."]}